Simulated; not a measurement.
{"formula": "Ba3U2NpO9", "space_group": "C2/m", "property": "magnetic ground state among collinear orders", "method": {"name": "r²SCAN+U (U = 1 eV on uranium)", "program": "dft", "known_error": "On oxides and halides of Ce and uranium we have tested it on only two measured magnets, which are too few to give its error."}, "notes": ["The moments are spins alone, and a site's is that within a sphere whose radius is about 0.4 of its atom's shortest bond.", "A partly filled 5f shell has several states in r²SCAN, and a calculation can end in one that is up to 0.1 eV per atom above the lowest, with another gap and another ranking of the magnetic orders. An order of the 5f electrons can distort a crystal far more here than it really does: in our tests it strained a cubic one by 3.5%.", "The moments on uranium and neptunium are the spins alone, without the orbital moment, which opposes the spin and is usually as large or larger. The real moments on uranium and neptunium, and their order, may be quite different, or they may vanish.", "The fillings of the 5f orbitals in these states weren't compared, so some of the difference between them may not be a coupling of the spins.", "r²SCAN puts the filled 5f levels of neptunium too high and the empty ones too low, so the real gap may be much wider than r²SCAN's, as it was by 1.5 to 2 eV in our tests of three dioxides."], "caution": "Some of these results are doubtful; see the notes after them.", "values": {"magnetic_order": "antiferromagnetic", "kind_of_order_is_decided_in_this_method": true, "net_moment_μB_per_formula_unit": 0.0, "site_moments_μB": {"U": [1.62, -1.62], "Np": [2.58, -2.58]}, "list_of_orders_from_another_structure_or_filling": [{"order": "the ground state's order (spins opposed in 1/3 of the Np–U pairs at 4.45 Å and 1/3 of the U–U pairs at 4.47 Å)", "energy_meV_per_magnetic_atom": -43}, {"order": "spins opposed in 1/3 of the Np–U pairs at 4.45 Å and 2/3 of the U–U pairs at 4.47 Å", "energy_meV_per_magnetic_atom": -43}, {"order": "spins opposed in half of the Np–U pairs at 4.45 Å and all of the U–U pairs at 4.47 Å", "energy_meV_per_magnetic_atom": -42}, {"order": "spins opposed in all of the Np–U pairs at 4.45 Å and all of the U–U pairs at 4.47 Å", "energy_meV_per_magnetic_atom": -41}, {"order": "parallel spins", "energy_meV_per_magnetic_atom": 0}, {"order": "Np opposed to U (spins opposed in all of the Np–U pairs at 4.45 Å and none of the U–U pairs at 4.47 Å)", "energy_meV_per_magnetic_atom": 156}]}, "structure": {"cell": {"a": 10.789, "b": 6.259, "c": 7.745, "beta": 90.51}, "sites": [["Ba", "2a", 0, 0, 0], ["Ba", "4i", 0.3357, 0, 0.3173], ["U", "4i", 0.3377, 0, 0.8258], ["Np", "2c", 0, 0, 0.5], ["O", "2b", 0, 0.5, 0], ["O", "4e", 0.25, 0.25, 0], ["O", "4i", 0.1956, 0, 0.6135], ["O", "8j", 0.0504, 0.2481, 0.3091]], "relaxed_in": "r²SCAN+U (U = 1 eV on uranium)", "starting_structure": "a calculated one from the Alexandria database"}, "ground_state": {"method": "r²SCAN+U", "program": "dft", "energy_above_hull_meV_per_atom": 33}, "notes_on_the_results": {"notes": ["By their coarse meshes of k-points, the list's energies can be several meV off.", "The runs in the list of orders had another structure, spin state or filling of the orbitals than the ground state, so their energies don't measure the coupling of its spins.", "The crystal's relaxation began in space group P-3m1 with 15 atoms in the primitive cell, and didn't keep that symmetry.", "Spins are opposed in all of the U–U pairs at 4.40 Å and in all of the Np–U pairs at 4.41 Å. The pairs that O bridges at over 140° are Np–O–U at 4.39 Å (160°) and 4.41 Å (155°), 1/3 opposed; and U–O–U at 4.40 Å (180°) and 4.56 Å (180°), 1/3 opposed.", "This is the lowest state found from ten collinear starts. The list's distances and energies, per U or Np atom, are from rougher runs with fewer k-points, on the structure to which parallel spins first relaxed. With the two compared states relaxed and with the full k-points, this state lies 50 meV per U or Np atom below parallel spins. The list leaves out further states, from +1.7 up. In the list, the state at +156 is a metal.", "Parallel spins gain 30 meV per U or Np atom by a distortion that changes the crystal's symmetry, to which an opposed order led, and the comparison allows for that. Much of that gain may come from another filling of the f orbitals, and not from the atoms' moves.", "The electrons with a U may settle in several states, and this is the lowest that a search found in this cell. The orbitals with a U have less symmetry than the starting structure, and the atoms were free to follow. An order of f orbitals can distort a crystal far more here than it really does.", "Its bands and formation energy have no values with spin–orbit coupling, since the further runs for that didn't find the crystal's gap again, even without the coupling.", "The sizes of their spin moments in μB with the coupling, and in brackets without it, are: U 1.53 (1.62), Np 2.45 (2.58)."]}}